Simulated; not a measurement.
{"formula": "MgMnSe2", "space_group": "P4/mmm", "property": "effective masses", "method": {"name": "r²SCAN without spin–orbit coupling or phonons, as the bare bands' conductivity masses, averaged over each edge's carriers at 300 K", "program": "The DFT code and BoltzTraP2 26.3.1", "known_error": "We have no test on magnets, whose masses depend strongly on the functional."}, "notes": ["A carrier's mass is the harmonic mean over directions.", "The distance to the next band is the least at one k-point, among the states within 0.1 eV of the edge.", "The masses are averaged over magnetic domains.", "The moments are held in their order, which a real crystal may have lost at 300 K. Another order, even of nearly the same energy, can halve or double a heavy mass.", "The remaining notes are on the crystal's structure and ground state.", "r²SCAN can choose the wrong magnetic order, or give one to a crystal that really has none."], "caution": "The crystal's structure or ground state is in some doubt; see the notes after the results.", "structure": {"cell": {"a": 3.852, "c": 5.447}, "sites": [["Mg", "1a", 0, 0, 0], ["Mn", "1d", 0.5, 0.5, 0.5], ["Se", "1b", 0, 0, 0.5], ["Se", "1c", 0.5, 0.5, 0]], "relaxed_in": "r²SCAN", "starting_structure": "a calculated one from the Alexandria database"}, "values": {"electron_mass_mₑ": 0.38, "electron_masses_by_direction_mₑ": {"in the ab plane": 0.4, "along c": 0.35}, "electron_density_of_states_mass_mₑ": 0.39, "effective_density_of_conduction_states_at_300_K_per_cm3": 6.2e+18, "distance_to_the_next_conduction_band_of_its_spin_eV": 0.14, "hole_mass_mₑ": 0.61, "hole_masses_by_direction_mₑ": {"in the ab plane": 0.65, "along c": 0.56}, "hole_density_of_states_mass_mₑ": 2.1, "effective_density_of_valence_states_at_300_K_per_cm3": 7.7e+19, "distance_to_the_next_valence_band_of_its_spin_eV": 0.0}, "ground_state": {"method": "r²SCAN", "program": "dft", "energy_above_hull_meV_per_atom": 26, "magnetic_order": "antiferromagnetic"}, "notes_on_the_results": {"notes": ["The magnetic cell is twice as large as the crystal's primitive cell. That folds the bands, so the next band can be the same one, brought from another wavevector.", "The remaining notes are on the crystal's structure and ground state.", "Another structure of this formula, one built by analogy with a form of MgZnSe₂, in space group Pna2_1, lies 20 meV per atom below the crystal.", "Without a U, the gap in r²SCAN of a compound with moments on an open d shell can be several times too narrow."]}, "run_times": {"this_property": ["r²SCAN single point with band energies, 6 runs (8 atoms, 240 k-points, spin-polarised): from 11 s (bands at 65 k-points) to 23 s (bands at 320 k-points) on 16 vCPUs (Intel Xeon), summing to 1.8 min.", "BoltzTraP2, band interpolation and Boltzmann transport (8 atoms, 12 bands, 824 irreducible k-points): 35 s on 4 vCPUs (Intel Xeon).", "Together these used 32 vCPU-minutes."]}}